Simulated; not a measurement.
{"series": "Ions by the loss of O from OsOFₙ, in the gas", "what_changes": "the number of F ligands, n", "about": "These values are gathered from the members' own records, and the series may have further members that aren't given here. A pair of members is compared in the methods that have both. The methods disagree on it if two put it in opposite orders, each by more than any stated margin, and it's otherwise too close to tell if one is within that margin. Signs are counted likewise. A percentage is null where the mean size is within the margin. Agreement between methods doesn't show that they're right.", "quantities": [{"quantity": "the threshold at 0 K of dissociative attachment, with the electron on what is lost, in eV", "methods_and_checks": ["A threshold is the least energy that an electron has to bring for the parts at rest, with no barrier or resonance calculated, and a negative one means that the step gives out energy. Single points in PySCF, in a triple-zeta basis with diffuse functions (quadruple zeta for CCSD(T)), on ωB97X-D3(BJ) structures, with a shared spin–orbit shift and, unless the value is vertical, zero-point energy. A member may never have been made. Each ion has the lowest form that any start reached. Other isomers weren't searched for, and may lie lower. Thresholds of attachment aren't checked against measurements."], "members": [{"member": "e⁻ + OsO → Os + O⁻", "note": "The methods disagree on the spin of OsO: the triplet is lower in B2GP-PLYP-D3(BJ), by up to 0.03 eV. The relaxed OsO is taken as the singlet in every method. The methods disagree on the spin of OsO: the quintet is lower in PBE0-D3(BJ) and r²SCAN-D4, by up to 0.13 eV. The relaxed OsO is taken as the singlet in every method. Its own record has more doubts."}, {"member": "e⁻ + OsOF → OsF + O⁻", "note": "The spin–orbit shift, which is only rough for a transition metal's ions, is 0.59 eV for this value.", "ωB97M-V": 4.42, "PBE0-D3(BJ)": 4.48, "r²SCAN-D4": 4.46, "B2GP-PLYP-D3(BJ)": 4.84, "CCSD(T)": 4.66}, {"member": "e⁻ + OsOF2 → OsF2 + O⁻", "note": "CCSD(T) is unsure, since its triples move it by 0.71 eV for this value.", "ωB97M-V": 3.97, "PBE0-D3(BJ)": 4.02, "r²SCAN-D4": 4.39, "B2GP-PLYP-D3(BJ)": 4.44, "CCSD(T)": 4.24}, {"member": "e⁻ + OsOF3 → OsF3 + O⁻", "note": "ωB97M-V is 0.40 eV from CCSD(T) for this value, so the main value is unsure. CCSD(T) is unsure, since its triples move it by 0.64 eV for this value.", "PBE0-D3(BJ)": 3.88, "r²SCAN-D4": 4.29, "B2GP-PLYP-D3(BJ)": 4.21, "CCSD(T)": 4.05}, {"member": "e⁻ + OsOF4 → OsF4 + O⁻", "note": "The methods disagree on the spin of OsF4: the triplet is lower in r²SCAN-D4, by up to 0.07 eV. The relaxed OsF4 is taken as the quintet in every method. CCSD(T) is unsure, since its triples move it by 0.70 eV for this value.", "ωB97M-V": 3.1, "PBE0-D3(BJ)": 3.22, "B2GP-PLYP-D3(BJ)": 3.71, "CCSD(T)": 3.35}]}, {"quantity": "the threshold at 0 K of dissociative ionisation, in eV", "methods_and_checks": ["A threshold is the least energy that an electron has to bring for the parts at rest, with no barrier or resonance calculated, and a negative one means that the step gives out energy. Single points in PySCF, in a triple-zeta basis with diffuse functions (quadruple zeta for CCSD(T)), on ωB97X-D3(BJ) structures, with a shared spin–orbit shift and, unless the value is vertical, zero-point energy. A member may never have been made. Each ion has the lowest form that any start reached. Other isomers weren't searched for, and may lie lower. The check that follows covers only the members that are marked as within it. On 16 measured thresholds of dissociative ionisation (of halomethanes, three hydrides and three carbonyls), ωB97M-V is off by a mean of 0.25 eV (2.1%), which passes the limit of 3% that was set beforehand, as do its trends."], "members": [{"member": "e⁻ + OsO → Os⁺ + O + 2 e⁻", "note": "The methods disagree on the spin of OsO: the triplet is lower in B2GP-PLYP-D3(BJ), by up to 0.03 eV. The relaxed OsO is taken as the singlet in every method. The methods disagree on the spin of OsO: the quintet is lower in PBE0-D3(BJ) and r²SCAN-D4, by up to 0.13 eV. The relaxed OsO is taken as the singlet in every method. Its own record has more doubts."}, {"member": "e⁻ + OsOF → OsF⁺ + O + 2 e⁻", "note": "CCSD(T) is unsure, since its triples move it by 0.80 eV for this value.", "ωB97M-V": 14.81, "PBE0-D3(BJ)": 14.66, "r²SCAN-D4": 14.92, "B2GP-PLYP-D3(BJ)": 15.12, "CCSD(T)": 14.96}, {"member": "e⁻ + OsOF2 → OsF2⁺ + O + 2 e⁻", "note": "CCSD(T) is unsure, since its triples move it by 0.86 eV for this value.", "ωB97M-V": 15.46, "PBE0-D3(BJ)": 15.23, "r²SCAN-D4": 15.64, "B2GP-PLYP-D3(BJ)": 15.76, "CCSD(T)": 15.43}, {"member": "e⁻ + OsOF3 → OsF3⁺ + O + 2 e⁻", "note": "ωB97M-V is 0.35 eV from CCSD(T) for this value, so the main value is unsure.", "ωB97M-V": 14.85, "PBE0-D3(BJ)": 14.9, "r²SCAN-D4": 15.28, "B2GP-PLYP-D3(BJ)": 15.24, "CCSD(T)": 15.21}, {"member": "e⁻ + OsOF4 → OsF4⁺ + O + 2 e⁻", "note": "The methods disagree on the spin of OsF4⁺: the doublet is lower in ωB97M-V, by up to 0.08 eV. The relaxed OsF4⁺ is taken as the quartet in every method.", "ωB97M-V": 15.89, "PBE0-D3(BJ)": 15.72, "r²SCAN-D4": 15.88, "B2GP-PLYP-D3(BJ)": 16.22, "CCSD(T)": 16.11}]}, {"quantity": "the threshold at 0 K of dissociative attachment, with the electron on what remains, in eV", "methods_and_checks": ["A threshold is the least energy that an electron has to bring for the parts at rest, with no barrier or resonance calculated, and a negative one means that the step gives out energy. Single points in PySCF, in a triple-zeta basis with diffuse functions (quadruple zeta for CCSD(T)), on ωB97X-D3(BJ) structures, with a shared spin–orbit shift and, unless the value is vertical, zero-point energy. A member may never have been made. Each ion has the lowest form that any start reached. Other isomers weren't searched for, and may lie lower. Thresholds of attachment aren't checked against measurements."], "members": [{"member": "e⁻ + OsO → Os⁻ + O", "note": "The methods disagree on the spin of OsO: the triplet is lower in B2GP-PLYP-D3(BJ), by up to 0.03 eV. The relaxed OsO is taken as the singlet in every method. The methods disagree on the spin of OsO: the quintet is lower in PBE0-D3(BJ) and r²SCAN-D4, by up to 0.13 eV. The relaxed OsO is taken as the singlet in every method. Its own record has more doubts.", "ωB97M-V": 4.04, "PBE0-D3(BJ)": 4.03, "r²SCAN-D4": 4.47, "B2GP-PLYP-D3(BJ)": 4.28}, {"member": "e⁻ + OsOF → OsF⁻ + O", "note": "CCSD(T) is unsure, since its triples move it by 0.67 eV for this value.", "ωB97M-V": 4.29, "PBE0-D3(BJ)": 4.22, "r²SCAN-D4": 4.34, "B2GP-PLYP-D3(BJ)": 4.57, "CCSD(T)": 4.26}, {"member": "e⁻ + OsOF2 → OsF2⁻ + O", "note": "CCSD(T) is unsure, since its triples move it by 0.72 eV for this value.", "ωB97M-V": 3.03, "PBE0-D3(BJ)": 3.12, "r²SCAN-D4": 3.51, "B2GP-PLYP-D3(BJ)": 3.38, "CCSD(T)": 3.18}, {"member": "e⁻ + OsOF3 → OsF3⁻ + O", "note": "CCSD(T) is unsure, since its triples move it by 0.92 eV for this value.", "ωB97M-V": 2.49, "PBE0-D3(BJ)": 2.71, "r²SCAN-D4": 3.34, "B2GP-PLYP-D3(BJ)": 2.97, "CCSD(T)": 2.69}, {"member": "e⁻ + OsOF4 → OsF4⁻ + O", "note": "CCSD(T) is unsure, since its triples move it by 0.91 eV for this value.", "ωB97M-V": 0.48, "PBE0-D3(BJ)": 0.77, "r²SCAN-D4": 1.38, "B2GP-PLYP-D3(BJ)": 1.07, "CCSD(T)": 0.7}]}]}